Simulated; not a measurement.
{"formula": "Ga2SbOCl7", "space_group": "P2_1/m", "property": "refractive index and optical absorption", "method": {"name": "r²SCAN+rVV10 by independent particles, moved to HSE06's gap, without excitons, local fields, phonons or spin–orbit coupling", "program": "dft", "known_error": "In our tests on three crystals of molecules or rare-gas atoms the refractive index was 6 to 9% too high, partly because their relaxed cells are denser than the measured ones."}, "notes": ["If p, d or f levels of Sb form a band edge, spin–orbit coupling mixes them, which can shrink the spread between polarisations.", "The onsets rest on HSE06's gap, which is too narrow in such crystals, and leave out excitons, which lower a real edge and so take back much of that error, or reverse it. In our two tests, that gap lay 0.3 and 0.4 eV above the measured edge of absorption.", "Coordinates of k are in the reciprocal axes of the conventional cell.", "The remaining notes are on the crystal's structure and ground state.", "In a crystal of molecules, the gap in r²SCAN+rVV10 was typically 35 to 45% narrower than by G₀W₀ in our tests."], "caution": "Some of these results are doubtful; see the notes after them.", "values": {"refractive_index_at_long_wavelengths": 1.81, "electronic_permittivity": 3.29, "refractive_index_at_589_nm": 1.85, "refractive_index_at_589_nm_by_polarisation": {"at 20° from a": 1.83, "along b": 1.87, "at 47° from c": 1.87}, "birefringence_at_long_wavelengths": 0.035, "birefringence_at_589_nm": 0.04, "abbe_number": 28, "onset_of_direct_absorption_at_1_per_μm_eV": 5.04, "onset_above_band_gap_eV": 0.04, "onset_of_direct_absorption_at_10_per_μm_eV": 5.08, "direct_absorption_at_589_nm_per_μm": 0, "efficiency_of_an_ideal_solar_cell_0.5_μm_thick_by_direct_absorption_percent": 0.0}, "structure": {"cell": {"a": 6.653, "b": 14.335, "c": 6.856, "beta": 117.08}, "sites": [["Ga", "4f", 0.1723, 0.1304, 0.0055], ["Sb", "2e", 0.3099, 0.25, 0.6731], ["O", "2e", 0.2153, 0.25, 0.9181], ["Cl", "2e", 0.9391, 0.25, 0.3964], ["Cl", "4f", 0.1758, 0.6077, 0.0791], ["Cl", "4f", 0.264, 0.0673, 0.7581], ["Cl", "4f", 0.4159, 0.1145, 0.3425]], "relaxed_in": "r²SCAN+rVV10", "starting_structure": "a calculated one from the Materials Cloud three-dimensional crystals database, as copied in the data set Massive Atomic Diversity"}, "ground_state": {"method": "r²SCAN+rVV10", "program": "dft", "energy_above_hull_meV_per_atom": 2, "magnetic_order": "none"}, "notes_on_the_results": {"notes": ["Every transition is moved up by 0.71 eV, which makes the least direct gap 5.04 eV, as in HSE06. The band gap in HSE06 is 5.00 eV, and without phonons nothing is absorbed between the two.", "The transition across r²SCAN+rVV10's least direct gap, at a point near k = (0.14, 0, −0.01), is allowed: its Kane energy 2|p|²/m is 1.38 eV, as a mean over polarisations.", "Some polarisation reaches 1 per μm at 5.04 eV, and at 5.19 eV all of them do, a spread of 0.15 eV. The first polarisation lies along b and the last at 3° from c, 90° apart.", "Up to 12 eV, the mean ε₂, smoothed by 0.1 eV, has 5 peaks, of which the lowest in energy and the most prominent are 2.9 at 5.3 eV, 3.2 at 6.4 eV, 3.5 at 9.6 eV and 3.7 at 10.7 eV.", "Spin–orbit coupling, which is left out, narrows the least direct gap by 0.08 eV, and may move the onsets by as much."]}, "run_times": {"this_property": ["HSE06 single point with band energies (22 atoms, 10 k-points, bands at 8 k-points): 25 s on 16 vCPUs (AMD EPYC).", "r²SCAN+rVV10 single point with independent-particle optics (22 atoms, 30 k-points, 201 bands, k·p interpolation between the k-points): 36 s on 16 vCPUs (AMD EPYC).", "r²SCAN+rVV10 single point with independent-particle optics (22 atoms, 30 k-points, 1 k-point for the optics, 52 empty bands): 31 s on 16 vCPUs (AMD EPYC).", "Together these used 25 vCPU-minutes."]}}